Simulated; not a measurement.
{"formula": "Cu2MgInS4", "space_group": "I-42m", "property": "relaxed structure and formation energy", "method": {"name": "r²SCAN", "program": "dft", "known_error": "On compounds other than oxides and halides in our tests, it missed measured formation enthalpies by 0.06 eV per atom and volumes by 1.6% on average. Its competing phases and elements may have used any of our builds. Put on one zero, their energies agreed within 0.13 meV per atom in nine of ten, but about one magnetic run in fifty ended in another state."}, "notes": ["A learned potential took the relaxation's first steps, and DFT finished it. No distortion of lower symmetry was looked for, except any that an order of spins or orbitals brings, so the crystal may be unstable against one.", "The hull is built from a list of measured and predicted phases of these elements, in the same method. Most of those were relaxed by a learned potential and then loosely by DFT, which in a few left the potential's cell as it was.", "In our tests the cohesive energies of 22 transition metals missed by 0.4 eV per atom on average, and a compound carries its elements' errors in proportion.", "The states at the Fermi level are averaged over about 0.1 eV.", "Our list of phases has no other structure of this formula, so none was compared."], "caution": "Some of these results are doubtful; see the notes after them.", "structure": {"cell": {"a": 5.48, "c": 10.99}, "sites": [["Cu", "4d", 0, 0.5, 0.25], ["Mg", "2a", 0, 0, 0], ["In", "2b", 0, 0, 0.5], ["S", "8i", 0.2472, 0.2472, 0.1371]], "relaxed_in": "r²SCAN", "before_relaxation": {"source": "a calculated one from the Alexandria database", "space_group": "I-42m", "cell": {"a": 5.52, "c": 11.095}, "sites": [["Cu", "4d", 0, 0.5, 0.25], ["Mg", "2a", 0, 0, 0], ["In", "2b", 0, 0, 0.5], ["S", "8i", 0.2468, 0.2468, 0.1373]]}}, "values": {"formation_energy_eV_per_atom": -0.772, "energy_above_hull_meV_per_atom": 49, "cohesive_energy_eV_per_atom": 3.74, "band_gap_eV": 0.0, "states_at_fermi_level_per_eV_per_atom": 0.65, "unenhanced_sommerfeld_coefficient_mJ_per_K2_per_mol_of_atoms": 1.52, "density_g_per_cm3": 3.97, "volume_Å3_per_atom": 20.62, "magnetic_order": "ferromagnetic", "kind_of_order_is_decided_in_this_method": false, "net_moment_μB_per_formula_unit": 0.5, "dimensions_of_bonding": 3, "is_polar": false, "nearest_neighbours_Å": {"Cu–S": 2.3, "Mg–S": 2.44, "In–S": 2.47}, "neighbours": {"Cu": "4 S at 2.30 Å [CuS₄ tetrahedron, angles 107 to 115°]", "Mg": "4 S at 2.44 Å [MgS₄ tetrahedron, angles 104 to 112°]", "In": "4 S at 2.47 Å [InS₄ tetrahedron, angles 105 to 112°]", "S": "2 Cu at 2.30 Å, 1 Mg at 2.44 Å and 1 In at 2.47 Å"}, "shortest_distances_of_other_pairs_Å": {"Cu–Cu": 3.87, "Mg–In": 3.87, "Cu–Mg": 3.88, "Cu–In": 3.88}, "lowest_mixture_of_other_formulas": [{"formula": "Cu2InS3", "space_group": "Fdd2", "share_of_atoms": 0.75, "formation_energy_eV_per_atom": -0.535, "structure_is_from": "Alexandria"}, {"formula": "MgS", "space_group": "Fm-3m", "share_of_atoms": 0.25, "formation_energy_eV_per_atom": -1.677, "structure_is_from": "the Materials Project"}], "energy_above_that_mixture_meV_per_atom": 49}, "notes_on_the_results": {"notes": ["Through its 4 S, Cu shares corners with 4 Cu (Cu–S–Cu 115°), 4 Mg and 4 In. Through its 4 S, Mg shares corners with 8 Cu and 4 In. Through its 4 S, In shares corners with 8 Cu and 4 Mg.", "The formation energy is relative to fcc Cu, hcp Mg, tetragonal In and orthorhombic S₈.", "The magnetic order is undecided, since the lowest states are too close to rank with confidence. DFT often gives a metal weak moments that the real one lacks, so this one's may not be real."]}, "run_times": {"relaxation_and_ground_state": ["The learned potential PET-MAD, first guess at the structure, which DFT may not use (8 atoms): 13 s on 4 vCPUs (AMD EPYC).", "r²SCAN single point, 12 runs: from 8 s (8 atoms, 200 k-points, light settings) to 83 s (8 atoms, 600 k-points, spin-polarised) on 4 vCPUs (Intel Xeon), summing to 6.9 min.", "r²SCAN single point, 3 runs (16 atoms, 128 k-points, spin-polarised, light settings): 8 to 29 s each on 16 vCPUs, summing to 48 s.", "r²SCAN relaxation, 2 runs (8 atoms, 245 k-points, spin-polarised, 5 steps): 21 to 28 s each on 16 vCPUs (Intel Xeon).", "r²SCAN single point with band energies (8 atoms, 600 k-points, bands at 153 k-points, spin-polarised): 15 s on 16 vCPUs (AMD EPYC).", "r²SCAN single point with band energies (8 atoms, 600 k-points, bands at 3 k-points, spin-polarised): 98 s on 4 vCPUs (Intel Xeon).", "Together these used 65 vCPU-minutes."]}}